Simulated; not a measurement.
{"formula": "NaTl2Br3", "space_group": "Immm", "property": "Bader charges", "method": {"name": "r²SCAN+rVV10, with Bader's analysis of the density", "program": "our DFT code", "known_error": "In our tests on over 100 crystals, our DFT code's and VASP's mean charges of an element differed by 0.01 e in the median, and by about 0.3 e at most, in perchlorates, where our DFT code's match a calculation with all the electrons."}, "notes": ["A Bader charge is not an oxidation state: in a salt it's usually smaller, and in an alloy it also counts how the atoms share the space.", "Our own script averages the atoms' charges, and gives any maximum of the density on a bond between two like atoms of a non-metal or metalloid to those atoms.", "The values leave out spin–orbit coupling.", "The remaining notes are on the crystal's structure and ground state.", "Without spin–orbit coupling, the gap in r²SCAN+rVV10 of a halide of Tl or Pb is typically about 10% too narrow.", "With spin–orbit coupling a gap in r²SCAN+rVV10 is usually too narrow, so it needn't be nearer the real one than the gap without."], "values": {"mean_charges_e": {"Na": 0.88, "Tl": 0.66, "Br": -0.73}, "mean_basin_volumes_Å3": {"Na": 10.1, "Tl": 32.1, "Br": 40.0}}, "structure": {"cell": {"a": 4.333, "b": 6.415, "c": 13.996}, "sites": [["Na", "2a", 0, 0, 0], ["Tl", "4i", 0, 0, 0.3285], ["Br", "2d", 0.5, 0, 0.5], ["Br", "4j", 0.5, 0, 0.1423]], "relaxed_in": "r²SCAN+rVV10", "starting_structure": "a calculated one from the Alexandria database"}, "ground_state": {"method": "r²SCAN+rVV10", "program": "our DFT code", "energy_above_hull_meV_per_atom": 37, "magnetic_order": "none"}, "run_times": {"this_property": ["Our DFT code, r²SCAN+rVV10 single point with Bader charges (6 atoms, 192 k-points): 17 s on 4 vCPUs (Intel Xeon)."]}}